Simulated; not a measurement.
{"formula": "BiGa2Se4", "space_group": "P4/nnc", "property": "electronic permittivity and Born charges", "method": {"name": "HSE06 perturbation theory, with the ions held, on the structure from r²SCAN+rVV10", "program": "dft", "known_error": "In our tests of HSE06 on 19 crystals without moments, the electronic permittivity was typically 2% from the measured one, and at worst 35% too low."}, "notes": ["Those differ slightly, which adds to the error of any difference between the runs, and can by itself fail a check.", "The indices and the reflectance, at normal incidence, hold well below the gap and above the vibrations, and the polarisability is by Clausius and Mossotti's relation. A single permittivity is a mean over directions, and the single index and the reflectance follow from the mean electronic permittivity. The principal indices are listed lowest first, and the birefringence is their spread.", "Tensors have x along a and y in the plane of a and b, and a Born tensor is that of the atom at its site's listed position, with a row for each direction of the field. An element's sites are numbered in the structure's order.", "The structure's stability wasn't tested in HSE06.", "The values leave out spin–orbit coupling.", "The remaining notes are on the crystal's structure and ground state.", "Without spin–orbit coupling, the gap in r²SCAN+rVV10 of a compound of Pb, Bi or Po can be far wider than the real one, as it is in PbTe and Bi₂Te₃.", "With spin–orbit coupling a gap in r²SCAN+rVV10 is usually too narrow, so it needn't be nearer the real one than the gap without."], "caution": "The crystal's structure or ground state is in some doubt; see the notes after the results.", "values": {"electronic_permittivity": 7.81, "refractive_index": 2.79, "principal_refractive_indices": [2.752, 2.815, 2.815], "birefringence": 0.063, "reflectance_below_the_gap": 0.224, "electronic_polarisability_Å3_per_formula_unit": 31.2, "electronic_permittivity_tensor": [[7.93, 0, 0], [0, 7.93, 0], [0, 0, 7.57]], "born_charges_e": [{"site": "Bi", "mean": 3.51, "tensor": [[4.88, 1.1, 0], [-1.1, 4.88, 0], [0, 0, 0.77]]}, {"site": "Ga1", "mean": 2.59, "tensor": [[3.22, 0, 0], [0, 1.23, 0], [0, 0, 3.33]]}, {"site": "Ga2", "mean": 2.74, "tensor": [[2.26, -1.1, 0], [1.1, 2.26, 0], [0, 0, 3.71]]}, {"site": "Se", "mean": -2.21, "tensor": [[-1.16, 0.06, -0.04], [-0.28, -3.52, 0.03], [-0.03, 0.15, -1.95]]}]}, "structure": {"origin_choice": 2, "cell": {"a": 7.752, "c": 12.547}, "sites": [["Bi", "4e", 0.25, 0.25, 0.1241], ["Ga", "4c", 0.25, 0.75, 0.75], ["Ga", "4d", 0.25, 0.75, 0], ["Se", "16k", 0.0746, 0.5892, 0.1254]], "relaxed_in": "r²SCAN+rVV10", "starting_structure": "a calculated one from the Materials Project"}, "ground_state": {"method": "r²SCAN+rVV10", "program": "dft", "energy_above_hull_meV_per_atom": 0, "magnetic_order": "none"}, "notes_on_the_results": {"notes": ["The field's first k-mesh was too coarse, so HSE06's response is from a finer one.", "The remaining notes are on the crystal's structure and ground state.", "The ground state's band edges weren't searched for again with spin–orbit coupling, so its gap with that may be too wide."]}, "run_times": {"this_property": ["HSE06 single point (28 atoms, 8 k-points): 51 s on 16 vCPUs (AMD EPYC).", "HSE06 DFPT permittivity and Born charges with their ground state (28 atoms, 8 k-points): 20 min on 32 vCPUs (AMD EPYC).", "r²SCAN DFPT permittivity and Born charges with their ground state (28 atoms, 8 k-points): 3.6 min on 16 vCPUs (AMD EPYC).", "r²SCAN DFPT permittivity and Born charges with their ground state (28 atoms, 36 k-points, further k-points of its own for the field's response): 3.9 min on 4 vCPUs (Intel Xeon Platinum 8488C).", "HSE06 DFPT permittivity and Born charges with their ground state (28 atoms, 32 k-points, further k-points of its own for the field's response): 8.6 min on 32 vCPUs (AMD EPYC).", "Together these used 17 vCPU-hours."]}}